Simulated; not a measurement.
{"formula": "SrPdAs", "space_group": "P6_3/mmc", "property": "electric field gradients and quadrupole couplings", "method": {"name": "r²SCAN", "program": "dft", "known_error": "In our tests on 74 crystals, 83 quadrupole couplings of various elements lay typically 10% from the measured ones, and within 25% four times in five, though small ones can be far off."}, "notes": ["The gradients are for atoms at rest. Vzz is the tensor's principal value of largest size. A coupling is the size of eQVzz/h, for the isotope's tabulated quadrupole moment Q (Stone, IAEA, INDC(NDS)-0833, 2021)."], "caution": "Some of these results are doubtful; see the notes after them.", "structure": {"cell": {"a": 4.288, "c": 8.937}, "sites": [["Sr", "2a", 0, 0, 0], ["Pd", "2c", "1/3", "2/3", 0.25], ["As", "2d", "1/3", "2/3", 0.75]], "relaxed_in": "r²SCAN", "starting_structure": "a calculated one from the Materials Project"}, "values": {"sites": {"Sr": {"Vzz_1e21_V_per_m2": -2.01, "asymmetry": 0.0, "isotope": "87Sr", "quadrupole_coupling_size_MHz": 14.8, "highest_NQR_line_MHz": 2.47}, "Pd": {"Vzz_1e21_V_per_m2": null}, "As": {"Vzz_1e21_V_per_m2": -11.9, "asymmetry": 0.0, "Vzz_axis": "along c", "isotope": "75As", "quadrupole_coupling_size_MHz": 89.2, "highest_NQR_line_MHz": 44.6}}}, "ground_state": {"method": "r²SCAN", "program": "dft", "energy_above_hull_meV_per_atom": 0, "magnetic_order": "none"}, "notes_on_the_results": {"notes": ["In 10²¹ V/m², Vzz comes out as +4.3 (asymmetry 0.00) at Pd. That isn't given as a value, since it's what is left of large parts that cancel, on which our codes have disagreed.", "By Löwdin's projections, As's p orbital along the axis of Vzz holds 1.44 electrons, and the two across it 1.21 each on average. These counts move charge from anions to cations, so they compare only between sites with like neighbours, and to about 0.03 electron. They can explain a change of tens of percent in a gradient, but no smaller one.", "At Sr, a coarser mesh of k-points may change the gradient by up to a quarter, or by 0.04 × 10²¹ V/m² where it is small."]}, "run_times": {"this_property": ["r²SCAN single point with electric field gradients, 2 runs (6 atoms): 12 s (1,575 k-points) and 22 s (3,249 k-points) on 4 vCPUs (AMD EPYC).", "r²SCAN single point (6 atoms, 864 k-points): 10 s on 4 vCPUs (AMD EPYC).", "Together these used 2.9 vCPU-minutes."]}}